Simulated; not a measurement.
{"formula": "Co2PdTa4Se12", "space_group": "C2/m", "property": "one free layer's structure and bands, and the energy to peel it off the crystal", "method": {"name": "r²SCAN+rVV10", "program": "dft", "known_error": "In our tests its exfoliation energies lay within the wide scatter of measurements for three crystals and 35% under the one measurement for a fourth, and of gapless layers only graphene has been compared, whose work function it put 0.3 eV too low."}, "notes": ["The layer's values leave out spin–orbit coupling.", "The shortest contact between the crystal's layers is Se–Se.", "The layer was relaxed with about 14 Å of vacuum between its images, keeping its symmetry, and wasn't tested for distortions or unstable vibrations. Its cell is converged to about 0.3% by its stress, with any steps made between relaxations in fixed cells.", "The space group and the ground state are the bulk crystal's, as are the sizes of the errors in the later notes, though their warnings about the method hold for the layer too."], "caution": "The crystal's structure or ground state is in some doubt; see the notes after the results.", "values": {"exfoliation_energy_meV_per_Å2": 22.1, "exfoliation_energy_meV_per_atom": 72, "layer_band_gap_eV": 0.0, "layer_work_function_eV": 5.36, "layer_magnetic_order": "none", "layer_thickness_between_outermost_nuclei_Å": 5.26, "layer_strain_when_freed_percent": {"least": -0.3, "greatest": -0.1}, "layer_spacing_in_the_crystal_Å": 6.56, "shortest_contact_between_layers_Å": 3.49}, "structure": {"free_layer": {"layer_group_in_its_standard_setting": "c2/m11", "cell": {"a": 3.407, "b": 18.19, "gamma": 95.37}, "columns": ["element", "x", "y", "height_Å"], "atoms": [["Co", 0.1424, 0.2848, -1.217], ["Co", 0.8576, 0.7152, 1.217], ["Pd", 0.0, 0.0, 0.0], ["Ta", 0.5757, 0.1514, -0.682], ["Ta", 0.7037, 0.4075, -0.581], ["Ta", 0.2963, 0.5925, 0.581], ["Ta", 0.4243, 0.8486, 0.682], ["Se", 0.619, 0.2379, -2.632], ["Se", 0.1982, 0.3964, -2.446], ["Se", 0.0372, 0.0745, -2.052], ["Se", 0.7758, 0.5515, -1.244], ["Se", 0.9409, 0.8817, -1.181], ["Se", 0.3595, 0.7189, -0.476], ["Se", 0.6405, 0.2811, 0.476], ["Se", 0.0591, 0.1183, 1.181], ["Se", 0.2242, 0.4485, 1.244], ["Se", 0.9627, 0.9255, 2.052], ["Se", 0.8018, 0.6036, 2.446], ["Se", 0.381, 0.7621, 2.632]], "relaxed_in": "r²SCAN+rVV10"}, "bulk_crystal": {"cell": {"a": 13.116, "b": 3.411, "c": 19.249, "beta": 109.3}, "sites": [["Co", "4i", 0.2317, 0, 0.2838], ["Pd", "2a", 0, 0, 0], ["Ta", "4i", 0.2543, 0, 0.5942], ["Ta", "4i", 0.3744, 0, 0.8489], ["Se", "4i", 0.0324, 0, 0.8821], ["Se", "4i", 0.1312, 0, 0.4505], ["Se", "4i", 0.1928, 0, 0.0742], ["Se", "4i", 0.1834, 0, 0.7631], ["Se", "4i", 0.3813, 0, 0.3942], ["Se", "4i", 0.399, 0, 0.719]], "relaxed_in": "r²SCAN+rVV10", "starting_structure": "a calculated one from the Materials Project"}}, "ground_state": {"method": "r²SCAN+rVV10", "program": "dft", "energy_above_hull_meV_per_atom": 0, "magnetic_order": "none"}, "notes_on_the_results": {"notes": ["The layer's bands touch or nearly do, so in this method any gap is under 0.05 eV.", "The remaining notes are on the crystal's structure and ground state.", "The ground state's bands, in r²SCAN+rVV10, touch or overlap only slightly, and that functional can close a real gap."]}, "run_times": {"this_property": ["r²SCAN+rVV10 single point, 14 runs (19 atoms): from 19 s (18 k-points, cell with vacuum) to 1.9 min (480 k-points) on 16 vCPUs (AMD EPYC), summing to 18 min.", "r²SCAN+rVV10 relaxation in a fixed cell, 4 runs (19 atoms, 48 k-points, cell with vacuum): from 52 s to 68 s (both of those: 6 steps) on 16 vCPUs (AMD EPYC), summing to 3.8 min.", "r²SCAN+rVV10 single point with band energies, 4 runs (19 atoms, 18 k-points, cell with vacuum): from 23 s (bands at 7 k-points) to 38 s (bands at 58 k-points) on 16 vCPUs (AMD EPYC), summing to 2.0 min.", "Together these used 6.3 vCPU-hours."]}}